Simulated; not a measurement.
{"formula": "MgSiP2", "space_group": "Pna2_1", "property": "point defect", "of": {"defect": "Li on Mg's site"}, "method": {"name": "r²SCAN supercell at one k-point, searched from several starting structures in PBEsol, corrected for its size, and set against HSE06's band edges", "program": "VASP 6.6.1, with our DFT code for the band edges and the permittivity, and pydefect 0.10.1 for the correction", "known_error": "Twenty-four acceptors' levels were 0.26 eV from measured ones on average, and mostly too deep, and localised holes were up to 0.8 eV too deep; formation energies were 0.5 eV off for Schottky and Frenkel pairs, nearly all in halides, and a like calculation of neutral oxygen vacancies was 0.8 eV off."}, "notes": ["Charges from +1 to −1 were calculated, in a supercell of 64 atoms whose images lie 12.2 Å apart. There, at one mean-value k-point, away from Γ, VASP relaxed ten defect structures with PBEsol, and then, with r²SCAN, the best at each charge that the defect held. A relaxation stops, often at its first step in the second functional, once it is predicted to gain under 4 meV more in the first or 8 meV in the second, and that gain is counted. One that runs out of steps may have up to 50 meV left. The size correction (after Kumagai and Oba) uses a static permittivity of 9.7 to 10.4 by axis.", "The remaining notes are on the crystal's structure and ground state.", "The gap in r²SCAN is typically 20 to 30% too narrow, by our tests."], "caution": "Some of these results are doubtful; see the notes after them.", "structure": {"cell": {"a": 6.574, "b": 8.04, "c": 6.349}, "sites": [["Mg", "4a", 0.0881, 0.1205, 0], ["Si", "4a", 0.0694, 0.626, 0.0038], ["P", "4a", 0.0524, 0.6072, 0.3593], ["P", "4a", 0.1029, 0.1458, 0.3997]], "relaxed_in": "r²SCAN", "starting_structure": "a calculated one from the Alexandria database"}, "values": {"host_band_gap_eV": 2.54, "stable_charges": [0, -1], "further_charges_may_be_stable": true, "transition_levels": [{"charges": "0/-1", "above_valence_band_eV": 0.32, "below_conduction_band_eV": 2.23, "kind": "hole localised at the defect"}], "formation_energy_with_fermi_level_at_valence_band_top_eV": {"0": 1.37, "-1": 1.68}, "formation_energy_with_fermi_level_in_mid_gap_eV": 0.41, "growth_for_these_energies": {"favours_the_defect": "most", "chemical_potentials_from_elements_at_0_K_eV": {"Li": -1.27, "Mg": -1.5}, "in_equilibrium_with": ["solid SiP from the Materials Project", "solid Li₂SiP₂ from OQMD", "solid Li₃Si₃P₇ from OQMD"]}, "unpaired_electrons": {"0": 1, "-1": 0}, "capture_of_a_carrier": {"charge_before": 0, "captures": "electron", "zero_phonon_line_eV": 2.23, "relaxation_energy_eV": 0.31, "mean_phonon_energy_meV": 39, "huang_rhys_factor": 7.9, "classical_barrier_to_nonradiative_capture_eV": 3.01, "emission_peak_if_radiative_eV": 1.92, "emission_width_at_300_K_eV": 0.32}}, "ground_state": {"method": "r²SCAN", "program": "our DFT code", "energy_above_hull_meV_per_atom": 0, "magnetic_order": "none"}, "notes_on_the_results": {"notes": ["Aligned by the mean electrostatic potential, HSE06's valence-band top lies 0.31 eV below r²SCAN's, and its conduction-band bottom 0.10 eV above r²SCAN's, whose gap is 2.13 eV with the supercell's settings. Unless it is said below, a deep level stays put while those edges move, so its depth changes by that edge's shift.", "At the level (0/−1) the hole is localised on a single P (one with 1 Li, 1 Mg and 2 Si neighbours). Its energy is taken from the orbital that it empties, in the distorted cell with that orbital filled, since r²SCAN would spread it out, and moves with the valence-band top from r²SCAN to HSE06. It isn't known whether the defect can turn positive, since no starting structure put a second hole into the first one's distortion.", "At a charge of −1, it has 4 P at 2.46 to 2.50 Å, where Mg had 4 P at 2.53 to 2.56 Å. At a charge of 0 the defect has the localised hole. 51% of its orbital is on one P, with 18% in all on two more P nearby. The first P's 2 bonds to Si, of 2.24 Å, lengthen by 0.04 Å, its bond to Li, of 2.48 Å, lengthens by 0.31 Å, and its bond to Mg, of 2.55 Å, lengthens by 0.05 Å. The P moves 0.24 Å relative to those neighbours.", "At a charge of 0 the defect can capture an electron from the conduction-band bottom, which frees 2.23 eV. The atoms then move, by 1.7 amu^½ Å in mass-weighted distance, and give 0.31 eV to phonons, so the emission peaks at 1.92 eV. Of that relaxation, 0.04 eV is the correction for the cell's size, mostly for the ions' polarisation beyond it. The motion and its forces are only those within the cell. By the forces that set off that motion, the phonons' mean energy is 39 meV, and so the Huang–Rhys factor is 7.9. That makes the band 0.26 eV wide at half its height in the cold, and 0.32 eV at 300 K. The two states' parabolas cross 3.0 eV up, which is the classical barrier to capture without light. Any error in HSE06's gap passes into these energies. Stiff modes rule the phonons' mean energy, so the Huang–Rhys factor is a lower bound. In our tests in GaN, this method's emission peaks were 0.15 to 0.9 eV too low.", "With the Fermi level less than 0.86 eV below the conduction-band bottom its energy is below zero, so it would form until it had pushed the Fermi level back.", "Only the nearest neighbours are listed, so longer bonds may be left out. HSE06 often makes so wide a gap too narrow, by a few tenths of an eV or, in the widest, by over 2 eV, so levels may lie further from one edge or both than is given, and one just inside the true gap may be missed. The edges' error also passes into the formation energies of charged states, and of those with a shallow or localised carrier.", "Another form of this crystal is 2 meV per atom lower, so this one may be unstable to a distortion that this supercell can't hold."]}, "run_times": {"this_property": ["Our DFT code, r²SCAN single point (16 atoms, 36 k-points): 12 s on 4 vCPUs (AMD EPYC).", "Our DFT code, HSE06 single point with band energies (16 atoms, 36 k-points, bands at 6 k-points): 2.0 min on 16 vCPUs (AMD EPYC).", "Our DFT code, r²SCAN single point with band energies (16 atoms, 64 k-points, bands at 4 k-points): 15 s on 4 vCPUs (AMD EPYC).", "Our DFT code, r²SCAN DFPT Γ-point phonons, permittivity and Born charges with their ground state (16 atoms, 48 k-points, 180-point k-mesh for the density and further k-points of its own for the field's response): 90 s on 16 vCPUs (AMD EPYC).", "pydefect, finite-size charge corrections, 12 runs: 2 to 3 s each on 4 vCPUs (Intel Xeon), summing to 25 s.", "Its runs, timed or not, include those on the perfect crystal, and any on an element, but not those behind its hull of competing phases."]}}